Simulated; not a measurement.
{"material": "amorphous SiO₂/largely crystalline HfO₂ with an oxide layer of 75% Al and 25% Sr", "family": "dipole layers between amorphous silica and largely crystalline hafnia", "design": {"dopant": "Al", "codopant": "Sr", "share": 25}, "added_cations_1e14_per_cm2": {"Al": 5.44, "Sr": 1.81}, "method": "Learned potentials made this structure. NEP89 quenched the two films, and PET-MAD relaxed them, and then, with every mass set to 25 u, melted the middle of the stack at 5000 K, held it at 3200 K for 4.5 ps, cooled it to 1400 K in 9 ps and then to 100 K, and relaxed it. r²SCAN at 500 eV (PAW, Γ point, dipole correction) then relaxed it for up to 12 steps, towards 0.12 eV/Å. Atoms tagged 0 stayed where the potentials put them, and those tagged 2 moved as one body. The undoped stacks' and crystalline oxides' values were calculated beforehand in the DFT code, with the same PAW files. A threshold shift is the vacuum step of a blank, which is the same stack with a layer of HfO₂, less this stack's.", "check_against_measurements": "This method missed its check: for six elements, differences between mean shifts were 0.32 V off, where 0.25 was allowed and predicting no change gives 0.44. That supports a large change's direction, and not its size. The other quantities are unchecked. Measured with Al alone, in other stacks: +40 mV for each 10¹⁴/cm² (Suarez-Segovia et al., IEEE Electron Device Letters), and +0.12 V for 0.56 nm of its oxide (Zheng et al., IEEE Transactions on Electron Devices, 2022). Measured with Sr alone, in other stacks: the most negative of five caps of unknown dose (Kirsch et al., Applied Physics Letters, 2008), whose shifts were 0.25 to 0.6 V in size (Sivasubramani et al., VLSI Symposium 2007).", "limits": "There is no silicon channel, gate metal or fixed charge, and the layer was put at the interface by hand. The potentials have no explicit long-range electrostatics. PET-MAD's energies favour large dipoles more than r²SCAN's do, so it probably exaggerates differences between layers. The slab's free faces can set its gap. The melt's height is fixed by an assumed volume for each oxide, which the added thickness mostly repeats.", "note": "This is one small glass. Its step scatters from glass to glass by 0.6 to 1.2 V, depending on the layer, so only the mean of many is a prediction. A state's shares are as the DFT code divides it among the atoms, and another division would give other shares.", "zero_of_the_shifts": "The blank only adds HfO₂ to HfO₂, which should shift nothing, yet its vacuum step lies 0.26 ± 0.05 V from that of the stack with no layer, for an unknown cause. So the zero of these shifts is unsure by about that much, and those from the blank were mostly more negative than the measured ones. This layer's mean shift is negative from the blank and positive from the stack with no layer, so the calculation doesn't show which way it moves a threshold.", "threshold_shift_of_all_cells_V": {"mean": -0.218, "standard_error": 0.081, "cells": 128, "mean_from_the_stack_with_no_layer": 0.046}, "r2SCAN": {"vacuum_step_hafnia_less_silica_eV": -1.963, "slab_gap_eV": 3.555, "highest_filled_state_shares": {"Si": 0.01, "O": 0.95, "Hf": 0.0, "Al": 0.04, "Sr": 0.0}, "lowest_empty_state_shares": {"Si": 0.0, "O": 0.43, "Hf": 0.57, "Al": 0.0, "Sr": 0.0}, "threshold_shift_V": 0.59, "largest_force_left_eV_per_angstrom": 0.052, "dopants": {"Al": {"effective_coordination_number": 4.17, "oxygen_bond_angstrom": 1.796, "share_of_its_oxygens_on_Si": 0.24, "share_of_its_oxygens_on_Hf": 0.76}, "Sr": {"effective_coordination_number": 5.13, "oxygen_bond_angstrom": 2.581, "share_of_its_oxygens_on_Si": 0.36, "share_of_its_oxygens_on_Hf": 0.73}}, "Si_O_Si_bridges": 44, "oxygens_on_one_Si": 9, "O_O_bonds": 0}, "structure_from_the_learned_potentials": {"cell_angstrom": [10.5, 10.5, 29.0], "elements": "Si Si Si O Si O Si O O O O Si Si Si Si O O Si O Si Si O O Si O Si O O Si O O Si O Si O Si Si O Si Si Si O O O O O O O O Si O O O O Si O O O O O O O O O O O O O O O O O O Hf Hf O O O O O O O O O Hf O O O O O O O O Hf O O O Hf O Hf O O Hf O Hf Hf Hf O O O Hf O O Hf Hf O O Hf O O Hf Hf O O O Hf Hf O O Hf Hf O Hf O O O O Hf Hf O O Hf O O Al Sr O Al Al Al O O O O Al O O O O Sr O Al O", "tags": "1011110001110111010111011010011010000100011100000101010010010000010101112111121121112221222121112212112211222222221122221121211112112121121212211111111111111111111", "positions_angstrom": [[2.72, 6.823, 11.674], [4.583, 10.281, 6.362], [5.485, 5.964, 11.282], [0.63, 1.775, 10.772], [0.506, 8.664, 11.973], [8.151, 4.038, 10.362], [7.96, 3.932, 8.748], [3.571, 0.845, 5.604], [2.392, 4.998, 7.866], [0.358, 4.466, 16.739], [5.753, 6.811, 9.925], [0.183, 5.971, 13.106], [2.43, 1.911, 6.121], [2.167, 1.573, 11.194], [4.544, 2.971, 10.749], [2.965, 0.68, 10.068], [4.439, 0.126, 7.965], [1.068, 3.882, 15.364], [9.932, 1.533, 7.62], [8.305, 5.35, 11.312], [9.819, 1.006, 11.35], [4.294, 6.706, 12.187], [4.771, 2.489, 9.143], [5.345, 1.747, 13.498], [5.031, 4.485, 10.881], [3.667, 1.329, 8.766], [2.914, 6.593, 10.087], [2.744, 3.464, 5.693], [8.448, 7.494, 6.919], [10.371, 7.586, 13.032], [2.25, 0.867, 12.621], [3.612, 7.319, 6.649], [0.5, 2.742, 14.218], [7.721, 10.218, 6.18], [0.664, 5.128, 6.0], [2.115, 6.365, 8.698], [6.062, 6.389, 8.388], [9.039, 1.846, 12.439], [2.249, 4.91, 6.241], [8.604, 1.15, 8.474], [9.87, 1.815, 6.016], [1.654, 5.812, 12.374], [0.177, 8.302, 10.44], [8.688, 6.582, 10.334], [9.361, 3.34, 5.679], [0.924, 1.578, 5.552], [7.606, 2.42, 8.289], [9.434, 7.773, 8.197], [8.337, 8.736, 5.878], [9.955, 7.179, 9.557], [4.711, 6.505, 7.527], [2.941, 3.009, 11.074], [7.852, 10.403, 7.793], [10.373, 10.128, 12.126], [9.651, 4.77, 6.423], [9.295, 4.494, 7.995], [0.6, 6.121, 9.199], [6.132, 10.405, 5.835], [3.072, 6.178, 5.593], [9.528, 5.148, 12.324], [4.128, 8.732, 6.063], [7.008, 7.414, 7.613], [8.808, 6.131, 6.088], [6.715, 4.896, 8.377], [2.352, 7.602, 7.659], [2.167, 8.34, 12.097], [8.712, 0.802, 5.437], [2.367, 7.391, 15.538], [2.51, 1.845, 7.748], [8.919, 0.749, 10.01], [6.912, 5.795, 12.046], [1.52, 2.396, 16.319], [8.686, 1.716, 23.49], [5.834, 5.188, 18.187], [8.974, 10.385, 19.4], [5.08, 6.692, 15.354], [8.576, 0.678, 14.962], [8.656, 3.466, 21.535], [2.268, 8.899, 18.94], [4.025, 4.26, 17.577], [1.002, 8.702, 23.563], [4.671, 8.676, 19.91], [6.19, 3.237, 18.649], [1.964, 6.26, 18.147], [4.81, 5.204, 22.019], [8.69, 8.708, 23.499], [8.653, 10.455, 21.543], [7.375, 5.25, 19.555], [5.93, 3.457, 21.723], [3.44, 1.708, 23.502], [8.659, 6.966, 21.534], [4.572, 1.746, 19.833], [0.686, 6.96, 21.734], [3.373, 10.49, 19.429], [1.407, 3.816, 19.02], [10.143, 0.286, 17.833], [3.442, 8.699, 23.49], [7.4, 6.957, 23.116], [9.156, 3.339, 17.99], [10.066, 5.212, 22.021], [2.135, 10.131, 15.318], [9.674, 6.466, 17.656], [7.395, 3.462, 23.116], [3.407, 6.937, 21.542], [8.607, 6.932, 19.336], [5.85, 8.664, 18.143], [10.066, 8.707, 22.032], [3.401, 10.461, 21.545], [3.402, 3.448, 21.536], [3.44, 5.195, 23.496], [10.067, 1.709, 22.028], [0.999, 1.71, 23.558], [0.997, 5.21, 23.554], [7.398, 10.459, 23.124], [2.163, 1.368, 14.566], [10.018, 5.46, 19.911], [0.678, 3.459, 21.737], [2.151, 10.455, 23.133], [6.251, 8.705, 23.547], [0.68, 10.457, 21.75], [8.049, 3.173, 19.542], [8.932, 5.216, 16.068], [6.245, 5.208, 23.545], [9.878, 8.594, 19.896], [8.687, 5.216, 23.486], [0.421, 2.181, 18.027], [3.33, 3.418, 19.287], [3.99, 1.94, 14.364], [9.814, 1.754, 19.953], [2.15, 6.951, 23.126], [3.377, 5.938, 16.183], [6.503, 9.057, 16.105], [4.81, 1.709, 22.025], [6.967, 6.931, 17.596], [6.248, 1.714, 23.548], [4.904, 10.489, 18.028], [7.379, 1.163, 19.212], [4.818, 8.703, 22.023], [3.162, 7.158, 19.439], [5.925, 10.458, 21.739], [6.481, 1.548, 16.521], [2.15, 3.455, 23.124], [5.932, 6.954, 21.725], [4.37, 5.216, 19.9], [6.701, 7.243, 15.769], [3.846, 8.802, 14.23], [5.847, 0.23, 13.932], [6.966, 0.184, 15.341], [9.251, 2.071, 14.139], [6.959, 3.048, 15.636], [4.506, 7.021, 17.936], [6.359, 2.861, 14.036], [6.896, 4.6, 16.502], [2.199, 1.472, 18.899], [0.493, 5.273, 18.394], [5.189, 1.969, 11.865], [8.647, 3.401, 15.155], [2.539, 4.485, 15.097], [8.176, 6.705, 15.081], [0.821, 8.695, 16.797], [0.119, 5.311, 14.589], [5.913, 1.506, 18.27], [7.502, 8.864, 19.158]]}, "structure_after_r2SCAN": {"cell_angstrom": [10.5, 10.5, 29.0], "elements": "Si Si Si O Si O Si O O O O Si Si Si Si O O Si O Si Si O O Si O Si O O Si O O Si O Si O Si Si O Si Si Si O O O O O O O O Si O O O O Si O O O O O O O O O O O O O O O O O O Hf Hf O O O O O O O O O Hf O O O O O O O O Hf O O O Hf O Hf O O Hf O Hf Hf Hf O O O Hf O O Hf Hf O O Hf O O Hf Hf O O O Hf Hf O O Hf Hf O Hf O O O O Hf Hf O O Hf O O Al Sr O Al Al Al O O O O Al O O O O Sr O Al O", "tags": "1011110001110111010111011010011010000100011100000101010010010000010101112111121121112221222121112212112211222222221122221121211112112121121212211111111111111111111", "positions_angstrom": [[2.811, 6.919, 11.595], [4.583, 10.281, 6.362], [5.548, 6.025, 11.262], [0.788, 1.805, 10.756], [0.593, 8.773, 11.847], [8.193, 4.085, 10.359], [7.96, 3.932, 8.748], [3.571, 0.845, 5.604], [2.392, 4.998, 7.866], [0.82, 4.835, 16.663], [5.827, 6.876, 9.915], [0.287, 6.089, 12.982], [2.43, 1.911, 6.121], [2.298, 1.563, 11.238], [4.656, 3.036, 10.711], [3.048, 0.659, 10.099], [4.439, 0.126, 7.965], [1.482, 4.262, 15.239], [9.932, 1.533, 7.62], [8.366, 5.384, 11.323], [9.933, 1.116, 11.321], [4.366, 6.802, 12.147], [4.771, 2.489, 9.143], [5.721, 2.074, 13.374], [5.035, 4.584, 10.8], [3.667, 1.329, 8.766], [2.997, 6.635, 10.024], [2.744, 3.464, 5.693], [8.448, 7.494, 6.919], [10.446, 7.679, 12.865], [2.412, 0.859, 12.678], [3.612, 7.319, 6.649], [0.879, 3.063, 14.144], [7.721, 10.218, 6.18], [0.664, 5.128, 6.0], [2.115, 6.365, 8.698], [6.062, 6.389, 8.388], [9.277, 2.057, 12.411], [2.249, 4.91, 6.241], [8.604, 1.15, 8.474], [9.87, 1.815, 6.016], [1.732, 5.895, 12.238], [0.239, 8.437, 10.315], [8.766, 6.651, 10.402], [9.361, 3.34, 5.679], [0.924, 1.578, 5.552], [7.606, 2.42, 8.289], [9.434, 7.773, 8.197], [8.337, 8.736, 5.878], [9.992, 7.235, 9.558], [4.711, 6.505, 7.527], [3.096, 2.979, 11.179], [7.852, 10.403, 7.793], [10.451, 10.22, 12.077], [9.651, 4.77, 6.423], [9.295, 4.494, 7.995], [0.62, 6.14, 9.255], [6.132, 10.405, 5.835], [3.072, 6.178, 5.593], [9.591, 5.192, 12.357], [4.128, 8.732, 6.063], [7.008, 7.414, 7.613], [8.808, 6.131, 6.088], [6.715, 4.896, 8.377], [2.352, 7.602, 7.659], [2.25, 8.442, 11.973], [8.712, 0.802, 5.437], [2.722, 7.785, 15.344], [2.51, 1.845, 7.748], [8.98, 0.836, 10.021], [6.959, 5.819, 12.043], [1.994, 2.819, 16.211], [9.174, 2.234, 23.347], [6.274, 5.669, 18.059], [9.447, 10.892, 19.252], [5.488, 7.155, 15.198], [9.004, 1.014, 14.927], [9.144, 3.985, 21.392], [2.738, 9.393, 18.847], [4.447, 4.758, 17.45], [1.49, 9.22, 23.42], [5.148, 9.168, 19.772], [6.622, 3.725, 18.536], [2.415, 6.781, 17.991], [5.298, 5.722, 21.877], [9.178, 9.227, 23.356], [9.141, 10.974, 21.4], [7.831, 5.747, 19.435], [6.418, 3.976, 21.58], [3.928, 2.227, 23.359], [9.147, 7.485, 21.391], [5.051, 2.232, 19.703], [1.174, 7.479, 21.591], [3.838, 10.991, 19.284], [1.883, 4.342, 18.922], [10.622, 0.818, 17.708], [3.93, 9.218, 23.347], [7.888, 7.476, 22.973], [9.553, 3.896, 17.866], [10.554, 5.731, 21.878], [2.72, 10.538, 15.421], [10.131, 6.915, 17.518], [7.883, 3.98, 22.973], [3.895, 7.456, 21.399], [9.073, 7.426, 19.189], [6.308, 9.143, 17.988], [10.554, 9.226, 21.89], [3.889, 10.979, 21.402], [3.89, 3.967, 21.393], [3.928, 5.714, 23.353], [10.555, 2.228, 21.885], [1.487, 2.229, 23.415], [1.485, 5.728, 23.411], [7.886, 10.978, 22.981], [2.556, 1.686, 14.531], [10.506, 5.982, 19.78], [1.166, 3.978, 21.594], [2.639, 10.974, 22.99], [6.739, 9.224, 23.404], [1.168, 10.976, 21.607], [8.48, 3.681, 19.427], [9.33, 5.558, 16.008], [6.733, 5.727, 23.402], [10.353, 9.103, 19.745], [9.175, 5.735, 23.344], [0.879, 2.724, 17.916], [3.793, 3.907, 19.162], [4.313, 2.324, 14.127], [10.282, 2.284, 19.808], [2.638, 7.47, 22.984], [3.789, 6.39, 16.016], [6.961, 9.475, 16.003], [5.298, 2.228, 21.883], [7.409, 7.378, 17.476], [6.736, 2.233, 23.406], [5.37, 10.973, 17.904], [7.847, 1.665, 19.075], [5.306, 9.222, 21.88], [3.642, 7.649, 19.296], [6.413, 10.977, 21.596], [6.875, 1.997, 16.388], [2.638, 3.974, 22.982], [6.42, 7.472, 21.582], [4.836, 5.732, 19.762], [7.12, 7.664, 15.631], [4.104, 9.169, 13.942], [6.227, 0.595, 13.873], [7.368, 0.585, 15.247], [9.633, 2.404, 14.071], [7.303, 3.483, 15.478], [4.948, 7.524, 17.774], [6.706, 3.23, 13.885], [7.251, 5.024, 16.355], [2.663, 1.994, 18.787], [0.963, 5.778, 18.257], [5.534, 2.137, 11.742], [9.01, 3.747, 15.067], [2.926, 4.925, 14.954], [8.585, 7.044, 15.002], [1.291, 9.122, 16.767], [0.425, 5.57, 14.512], [6.369, 1.989, 18.148], [7.994, 9.362, 18.962]]}, "run_times": ["melt and quench of 2 cells with the learned potential PET-MAD, 64 runs (163 atoms): 3,071 to 5,896 s each on 4 vCPUs (AMD EPYC, Intel Xeon).", "r²SCAN relaxation, 128 runs (163 atoms): 116 to 960 s each on 16 vCPUs (AMD EPYC, Intel Xeon).", "HSE06 single point, 4 runs (163 atoms): 497 to 855 s each on 16 vCPUs (AMD EPYC, Intel Xeon)."]}